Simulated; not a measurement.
{"formula": "SrZn2O3", "space_group": "Immm", "property": "Bader charges", "method": {"name": "r²SCAN, with Bader's analysis of the density", "program": "our DFT code", "known_error": "In our tests on over 100 crystals, our DFT code's and VASP's mean charges of an element differed by 0.01 e in the median, and by about 0.3 e at most, in perchlorates, where our DFT code's match a calculation with all the electrons."}, "notes": ["A Bader charge is not an oxidation state: in a salt it's usually smaller, and in an alloy it also counts how the atoms share the space.", "Our own script averages the atoms' charges, and gives any maximum of the density on a bond between two like atoms of a non-metal or metalloid to those atoms.", "The remaining notes are on the crystal's structure and ground state.", "The gap of an oxide of Zn, Cd, In or tetravalent Sn in r²SCAN is often half the real one."], "structure": {"cell": {"a": 3.322, "b": 4.261, "c": 10.433}, "sites": [["Sr", "2a", 0, 0, 0], ["Zn", "4i", 0, 0, 0.3119], ["O", "2c", 0.5, 0.5, 0], ["O", "4j", 0.5, 0, 0.1986]], "relaxed_in": "r²SCAN", "starting_structure": "a calculated one from the Open Quantum Materials Database"}, "values": {"mean_charges_e": {"Sr": 1.6, "Zn": 1.26, "O": -1.38}, "mean_basin_volumes_Å3": {"Sr": 15.9, "Zn": 9.6, "O": 12.9}}, "ground_state": {"method": "r²SCAN", "program": "our DFT code", "energy_above_hull_meV_per_atom": 33, "magnetic_order": "none"}, "notes_on_the_results": {"notes": ["The remaining notes are on the crystal's structure and ground state.", "The crystal's relaxation began in space group Pmmn with 12 atoms in the primitive cell, and ended within 0.03 Å of the higher symmetry of space group Immm."]}, "run_times": {"this_property": ["Our DFT code, r²SCAN single point with Bader charges (6 atoms, 540 k-points): 9 s on 4 vCPUs (AMD EPYC)."]}}